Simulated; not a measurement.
{"formula": "YCoSb2", "space_group": "P4/nmm", "property": "altermagnetism and spin splitting", "method": {"name": "r²SCAN", "program": "dft", "known_error": "Its classing of a given order agreed with a second analysis for all 137 antiferromagnets in our tests, so it is as sure as the calculated order and structure."}, "notes": ["The values leave out spin–orbit coupling.", "The remaining notes are on the crystal's structure and ground state.", "r²SCAN puts the magnetic metals Cr, Fe and Co too low in energy beside many of their compounds, so one that has been made can seem unstable, most of all where that element is among its competing phases.", "r²SCAN can give a metal moments that are too large, or that the real one lacks, and can choose the wrong order."], "caution": "The crystal's structure or ground state is in some doubt; see the notes after the results.", "values": {"is_altermagnet": false, "largest_spin_moment_within_a_sphere_μB": 1.31}, "structure": {"origin_choice": 2, "cell": {"a": 4.337, "c": 9.475}, "sites": [["Y", "2c", 0.25, 0.25, 0.2379], ["Co", "2a", 0.75, 0.25, 0], ["Sb", "2b", 0.75, 0.25, 0.5], ["Sb", "2c", 0.25, 0.25, 0.8608]], "relaxed_in": "r²SCAN", "starting_structure": "a calculated one from the Alexandria database"}, "ground_state": {"method": "r²SCAN", "program": "dft", "energy_above_hull_meV_per_atom": 110, "magnetic_order": "antiferromagnetic"}, "notes_on_the_results": {"notes": ["In the calculated order, spins are opposed in 1/4 of the Co–Co pairs at 3.07 Å and in half at 4.34 Å. The real crystal's pattern can be another.", "It isn't an altermagnet, since a translation takes one spin's atoms to the other's, which makes the two spins' bands the same at every k-point. None of the orders that were searched is one.", "The remaining notes are on the crystal's structure and ground state.", "In its magnetic order, a distortion shifts atoms by up to 0.03 Å, which is averaged out in the structure that is given."]}}